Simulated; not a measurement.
{"formula": "CuAuSeS3", "space_group": "P2_1/m", "property": "band gap", "method": {"name": "HSE06, without phonons or spin–orbit coupling, but for the values that name the coupling", "program": "dft", "known_error": "In our tests on 80 compounds of Cu or Ag, HSE06 missed the measured gap by 0.35 eV on average, and was usually too narrow."}, "notes": ["HSE06's band edges were sought on its k-mesh, at points where the ground state's bands lie at or near their edges, and where its own levels pointed to a narrower gap. So a place that symmetry doesn't fix is usually taken from those bands, and is only rough.", "The change that spin–orbit coupling makes to the gap is from HSE06 made self-consistent with it.", "Coordinates of k are in the reciprocal axes of the conventional cell."], "values": {"band_gap_eV": 1.05, "gap_type": "indirect", "valence_top_at": "near k = (0.44, 0, 0.14)", "conduction_bottom_at": "Γ", "least_direct_gap_eV": 1.55, "least_direct_gap_at": "zone-boundary point k = (0.5, 0.5, 0)", "band_gap_with_spin_orbit_eV": 1.09, "least_direct_gap_with_spin_orbit_eV": 1.59}, "structure": {"cell": {"a": 4.621, "b": 6.937, "c": 7.746, "beta": 96.67}, "sites": [["Cu", "2e", 0.4333, 0.25, 0.3497], ["Au", "2a", 0, 0, 0], ["Se", "2e", 0.6463, 0.25, 0.0762], ["S", "2e", 0.5919, 0.25, 0.6392], ["S", "4f", 0.1271, 0.5137, 0.3071]], "relaxed_in": "r²SCAN", "starting_structure": "a calculated one from the Open Quantum Materials Database"}, "ground_state": {"method": "r²SCAN", "program": "dft", "energy_above_hull_meV_per_atom": 47, "band_gap_eV": 0.52, "band_gap_with_spin_orbit_eV": 0.55, "magnetic_order": "none"}, "run_times": {"this_property": ["HSE06 single point with band energies, 2 runs (12 atoms): 13 s (16 k-points, bands at 2 k-points) and 30 s (72 k-points, bands at 7 k-points) on 16 vCPUs (AMD EPYC).", "HSE06+SOC single point with band energies (12 atoms, 16 k-points, bands at 2 k-points): 61 s on 16 vCPUs (AMD EPYC).", "Together these used 28 vCPU-minutes."]}}